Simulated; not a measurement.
{"formula": "Rb2RuCl2F4", "space_group": "C2/m", "property": "Bader charges", "method": {"name": "r²SCAN+rVV10, with Bader's analysis of the density", "program": "our DFT code", "known_error": "In our tests on over 100 crystals, our DFT code's and VASP's mean charges of an element differed by 0.01 e in the median, and by about 0.3 e at most, in perchlorates, where our DFT code's match a calculation with all the electrons."}, "notes": ["A Bader charge is not an oxidation state: in a salt it's usually smaller, and in an alloy it also counts how the atoms share the space.", "Our own script averages the atoms' charges, and gives any maximum of the density on a bond between two like atoms of a non-metal or metalloid to those atoms.", "The remaining notes are on the crystal's structure and ground state.", "Without a U, the gap in r²SCAN+rVV10 of a compound with moments on an open d shell can be several times too narrow.", "r²SCAN+rVV10 can choose the wrong magnetic order, or give one to a crystal that really has none."], "caution": "The crystal's structure or ground state is in some doubt; see the notes after the results.", "values": {"mean_charges_e": {"Rb": 0.9, "Ru": 1.94, "Cl": -0.53, "F": -0.67}, "mean_basin_volumes_Å3": {"Rb": 25.8, "Ru": 11.0, "Cl": 28.8, "F": 15.6}}, "structure": {"cell": {"a": 9.093, "b": 8.286, "c": 6.639, "beta": 133.12}, "sites": [["Rb", "4g", 0, 0.2486, 0], ["Ru", "2c", 0, 0, 0.5], ["Cl", "4h", 0, 0.2818, 0.5], ["F", "4i", 0.1663, 0, 0.4238], ["F", "4i", 0.2339, 0, 0.8974]], "relaxed_in": "r²SCAN+rVV10", "starting_structure": "a calculated one, made by putting other elements into a structure from the Materials Project or the Crystallography Open Database and relaxing it with the learned potential PET-OMat"}, "ground_state": {"method": "r²SCAN+rVV10", "program": "our DFT code", "energy_above_hull_meV_per_atom": 25, "magnetic_order": "antiferromagnetic", "kind_of_order_is_decided_in_this_method": false}, "notes_on_the_results": {"notes": ["The remaining notes are on the crystal's structure and ground state.", "The crystal's relaxation began in space group I4/m with 9 atoms in the primitive cell, and didn't keep that symmetry.", "The magnetic order is undecided, since the lowest states are too close to rank with confidence.", "The ground state leaves out spin–orbit coupling, which is strong on Ru, and can change or remove the moments, and with them the order and any gap."]}, "run_times": {"this_property": ["Our DFT code, r²SCAN+rVV10 single point with Bader charges (18 atoms, 108 k-points, spin-polarised): 39 s on 16 vCPUs (Intel Xeon)."]}}